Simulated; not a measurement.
{"formula": "UH12C8O6", "space_group": "P-1", "property": "refractive index and optical absorption", "method": {"name": "r²SCAN+rVV10 by independent particles, moved to HSE06's gap, without excitons, local fields, phonons or spin–orbit coupling", "program": "dft", "known_error": "In our tests on 54 crystals with direct gaps over 1.2 eV, it missed the refractive index measured below the gap by 3% on average, while Abbe numbers were about a quarter too high, and absorption near the edge was often only half the measured."}, "notes": ["Local fields would lower the index and the absorption most for light polarised perpendicular to its layers. In our tests on four layered semiconductors, that index less the one within the layers was 0.2 to 0.6 too high, so a large birefringence may be half the real one, and a small one many times too small or of the wrong sign. With an empty 5f shell, the real absorption can begin far under HSE06's gap. UO₃'s begins about 1 eV under it (Wei et al., Chem. Sci. 16, 6744, 2025), and uranyl salts absorb from 2.5 eV (Skrodzki et al., Sci. Rep. 8, 11629, 2018), though our HSE06 gives UO₂F₂ a gap of 5.0 eV. If p, d or f levels of uranium form a band edge, spin–orbit coupling mixes them, which can brighten a weak or forbidden transition, though not one that parity forbids, and can shrink the spread between polarisations. r²SCAN+rVV10 misplaces the f levels of uranium, so the transitions from or to them are unreliable.", "The onsets share the error of HSE06's gap.", "Coordinates of k are in the reciprocal axes of the conventional cell.", "The remaining notes are on the crystal's structure and ground state.", "The gap in r²SCAN+rVV10 is typically 20 to 30% too narrow, by our tests.", "With spin–orbit coupling a gap in r²SCAN+rVV10 is usually too narrow, so it needn't be nearer the real one than the gap without."], "caution": "Some of these results are doubtful; see the notes after them.", "values": {"refractive_index_at_long_wavelengths": 1.7, "electronic_permittivity": 2.89, "refractive_index_at_589_nm": 1.72, "refractive_index_at_589_nm_by_polarisation": {"at 55° from c": 1.69, "at 49° from c": 1.72, "at 34° from a": 1.75}, "birefringence_at_long_wavelengths": 0.051, "birefringence_at_589_nm": 0.056, "abbe_number": 45, "onset_of_direct_absorption_at_1_per_μm_eV": 4.58, "onset_above_band_gap_eV": 0.12, "onset_of_direct_absorption_at_10_per_μm_eV": 4.89, "direct_absorption_at_589_nm_per_μm": 0, "efficiency_of_an_ideal_solar_cell_0.5_μm_thick_by_direct_absorption_percent": 0.0}, "structure": {"cell": {"a": 4.365, "b": 5.372, "c": 10.487, "alpha": 80.05, "beta": 80.95, "gamma": 85.37}, "sites": [["U", "1a", 0, 0, 0], ["H", "2i", 0.1954, 0.7815, 0.6845], ["H", "2i", 0.2144, 0.5681, 0.3398], ["H", "2i", 0.213, 0.1805, 0.5163], ["H", "2i", 0.2975, 0.5913, 0.5626], ["H", "2i", 0.3056, -0.0017, 0.3908], ["H", "2i", 0.3145, 0.3812, 0.2198], ["C", "2i", 0.3932, 0.6966, 0.6264], ["C", "2i", 0.4092, 0.096, 0.456], ["C", "2i", 0.416, 0.4822, 0.2838], ["C", "2i", 0.4157, 0.3063, 0.8027], ["O", "2i", 0.0502, 0.738, 0.9161], ["O", "2i", 0.149, 0.2553, 0.7877], ["O", "2i", 0.4654, 0.8295, 0.1016]], "relaxed_in": "r²SCAN+rVV10", "starting_structure": "a measured one from the Crystallography Open Database"}, "ground_state": {"method": "r²SCAN+rVV10", "program": "dft", "energy_above_hull_meV_per_atom": 107, "magnetic_order": "none"}, "notes_on_the_results": {"notes": ["Every transition is moved up by 1.76 eV, which makes the least direct gap 4.48 eV, as in HSE06. That is also its band gap, to within 0.02 eV.", "The transition across r²SCAN+rVV10's least direct gap, at the zone-boundary point k = (0, 0, 0.5), is forbidden or nearly so: its Kane energy 2|p|²/m is under 0.01 eV. No transition at that point up to 3.0 eV higher has a mean Kane energy of 1 eV.", "Some polarisation reaches 1 per μm at 4.55 eV, and at 6.74 eV all of them do, a spread of 2.19 eV. The first polarisation lies at 31° from a and the last at 34° from b, 88° apart.", "Up to 11 eV, the mean ε₂, smoothed, has peaks of 1.1 at 5.5 eV, 0.70 at 6.2 eV and 2.7 at 9.0 eV.", "Spin–orbit coupling, which is left out, narrows the least direct gap by 0.26 eV, and may move the onsets by as much.", "A uranyl group also absorbs light from about 2.5 eV (Skrodzki et al., 2018, Sci. Rep. 8, 11629), by an excitation within the group, which a band gap leaves out.", "The remaining notes are on the crystal's structure and ground state.", "Its volume ends 6% smaller than in the measured structure from which it began. The calculation leaves out thermal and zero-point expansion."]}, "run_times": {"this_property": ["HSE06 single point with band energies (27 atoms, 50 k-points, bands at 9 k-points): 4.8 min on 16 vCPUs (AMD EPYC).", "r²SCAN+rVV10 single point with independent-particle optics, 2 runs (27 atoms, 80 k-points): 20 s (1 k-point for the optics, 50 empty bands) and 2.1 min (74 empty bands) on 16 vCPUs (AMD EPYC).", "Together these used 1.9 vCPU-hours."]}}